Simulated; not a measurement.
{"material": "amorphous AlSmO₃ on GaN", "family": "amorphous insulators on GaN and silicon carbide", "design": {"channel": "GaN", "host": "Al", "guest": "Sm", "share": 0.5, "nitrogen": 0}, "what": "one periodic stack of amorphous AlSmO₃ and GaN(0001), with two interfaces", "formula": "Al23Ga120Sm23H18N120O78", "method": "Quenched from the melt with the learned potential PET-MAD, and partly relaxed in r²SCAN (our DFT code) with the channel's inner planes held. The barriers use this stack's line-up, HSE06 edges for the channel, and dielectric-dependent PBE0 edges for the vibrating glass. The channel is two mirrored halves, whose backs are capped with hydrogen and face each other across a gap.", "check_against_measurements": {"summary": "Barriers for holes were compared with 18 photoemission values from three groups, mostly of simple oxides on GaN. A change of insulator within one group's values was 0.63 eV off, against 1.03 eV for predicting no change, but among the metal oxides alone it was hardly better than predicting no change. Barriers for electrons failed the same check (1.6 eV off, no better than no change), and oxynitrides, the interface's own dipole and the other properties are unchecked.", "properties": {"barrier for holes": {"bar": "missed, with an error in a change of 0.63 eV, where 0.5 was allowed and predicting no change gives 1.03", "least_change_taken_as_resolved": "0.65 eV"}}, "failed": {"barrier for electrons": "an error in a change of 1.63 eV, against a bar of 0.50 and 1.60 for predicting no change"}}, "known_limit": "Against 12 measured cases on GaN and SiC, ten of this method's conduction edges were within about 0.8 eV, as often high as low. MgO's was about 3 eV too low, and that of an oxide of Al and Ti 1.5 eV too high. So a change in the barrier for electrons between insulators was no better than predicting none. Where our DFT code holds a lanthanide's 4f shell in the core, it uses pslibrary's PAW files with an added f projector. That projector was set by agreement with VASP, so a repeat in VASP isn't wholly independent.", "caveats": ["The learned potential treated Sm as Y. DFT has Sm with its 4f shell in the core, so the edges leave out any 4f levels.", "By our own rule, a cell is partly crystallised if its cations' strongest Bragg peak is over half a perfect crystal's. Glassy ones have 0.15 to 0.4 of it, and some lie between.", "The hybrid's gaps of these glasses can miss those of real films by about 2 eV either way. Silica's is 9.9 eV against a measured 8.9 (Afanas'ev and Stesmans, 2000), and MgO's barriers on GaN are 2.3 eV for holes and 0.1 for electrons, against a measured 1.2 and 2.8 (Supardan and colleagues, 2019)."], "against_photoemission": "This very pair wasn't compared. In the check's Al₂O₃ on GaN, the insulator's conduction edge over the channel's valence edge is 0.13 eV above the median of 3 series of measurements (whose values span 0.8 eV), and the barrier for holes is within 0.1 eV of the median of 2 series of measurements (whose values span 0.8 eV). In the check's Al₀.₆₄Ti₀.₃₆O₁.₆₈ on GaN, the insulator's conduction edge over the channel's valence edge is 1.55 eV above one group's measured value, and the barrier for holes is 0.66 eV above one group's measured value. This design may miss by another amount.", "quench_ps": 13.8, "partly_crystallised": false, "strongest_bragg_peak_of_the_cations": 0.47, "barriers_ev": {"electrons": 1.69, "holes": 1.384}, "r2scan_gap_at_one_k_point_ev": 2.065, "largest_force_left_ev_angstrom": 0.197, "structure_from_learned_potential": {"lattice_angstrom": [[9.567, 5.524, 0.0], [-9.567, 5.524, 0.0], [0.0, 0.0, 46.051]], "sites_fractional": [["Ga", 0.004, 0.5036, 0.6095], ["Ga", 0.178, 0.842, 0.607], ["Ga", 0.0109, 0.0097, 0.6121], ["Ga", 0.1723, 0.341, 0.6078], ["Ga", 0.3383, 0.6699, 0.6103], ["Ga", 0.3394, 0.1719, 0.6078], ["Ga", 0.5005, 0.5034, 0.6095], ["Ga", 0.6695, 0.845, 0.6127], ["Ga", 0.5007, 0.0058, 0.6087], ["Ga", 0.6657, 0.3367, 0.6072], ["Ga", 0.8402, 0.6772, 0.6113], ["Ga", 0.8427, 0.178, 0.6082], ["N", 0.1703, 0.6687, 0.5955], ["N", 0.3407, 0.0096, 0.5931], ["N", 0.1718, 0.1729, 0.5956], ["N", 0.3373, 0.5057, 0.5945], ["N", 0.5023, 0.8385, 0.5961], ["N", 0.5011, 0.3398, 0.5937], ["N", 0.6699, 0.6757, 0.5982], ["N", 0.8412, 0.006, 0.5972], ["N", 0.6714, 0.1712, 0.5948], ["N", 0.8376, 0.5074, 0.5962], ["N", 0.0073, 0.8422, 0.5964], ["N", 0.0064, 0.3406, 0.5944], ["Ga", 0.1673, 0.6662, 0.5531], ["Ga", 0.3348, 0.0014, 0.5517], ["Ga", 0.1669, 0.1667, 0.5531], ["Ga", 0.334, 0.501, 0.5527], ["Ga", 0.5003, 0.8336, 0.5536], ["Ga", 0.4997, 0.3341, 0.5522], ["Ga", 0.6671, 0.6682, 0.5543], ["Ga", 0.8344, 1.0, 0.554], ["Ga", 0.6669, 0.1669, 0.5527], ["Ga", 0.8343, 0.5015, 0.5534], ["Ga", 0.0007, 0.8347, 0.5535], ["Ga", 0.0007, 0.3344, 0.5524], ["N", 0.0, 0.5, 0.539], ["N", 0.1667, 0.8333, 0.539], ["N", 0.0, 0.0, 0.539], ["N", 0.1667, 0.3333, 0.539], ["N", 0.3333, 0.6667, 0.539], ["N", 0.3333, 0.1667, 0.539], ["N", 0.5, 0.5, 0.539], ["N", 0.6667, 0.8333, 0.539], ["N", 0.5, 0.0, 0.539], ["N", 0.6667, 0.3333, 0.539], ["N", 0.8333, 0.6667, 0.539], ["N", 0.8333, 0.1667, 0.539], ["Ga", 0.0, 0.5, 0.4965], ["Ga", 0.1667, 0.8333, 0.4965], ["Ga", 0.0, 0.0, 0.4965], ["Ga", 0.1667, 0.3333, 0.4965], ["Ga", 0.3333, 0.6667, 0.4965], ["Ga", 0.3333, 0.1667, 0.4965], ["Ga", 0.5, 0.5, 0.4965], ["Ga", 0.6667, 0.8333, 0.4965], ["Ga", 0.5, 0.0, 0.4965], ["Ga", 0.6667, 0.3333, 0.4965], ["Ga", 0.8333, 0.6667, 0.4965], ["Ga", 0.8333, 0.1667, 0.4965], ["N", 0.1667, 0.6667, 0.4826], ["N", 0.3333, 1.0, 0.4826], ["N", 0.1667, 0.1667, 0.4826], ["N", 0.3333, 0.5, 0.4826], ["N", 0.5, 0.8333, 0.4826], ["N", 0.5, 0.3333, 0.4826], ["N", 0.6667, 0.6667, 0.4826], ["N", 0.8333, 1.0, 0.4826], ["N", 0.6667, 0.1667, 0.4826], ["N", 0.8333, 0.5, 0.4826], ["N", 0.0, 0.8333, 0.4826], ["N", 1.0, 0.3333, 0.4826], ["Ga", 0.1667, 0.6667, 0.4401], ["Ga", 0.3333, 1.0, 0.4401], ["Ga", 0.1667, 0.1667, 0.4401], ["Ga", 0.3333, 0.5, 0.4401], ["Ga", 0.5, 0.8333, 0.4401], ["Ga", 0.5, 0.3333, 0.4401], ["Ga", 0.6667, 0.6667, 0.4401], ["Ga", 0.8333, 1.0, 0.4401], ["Ga", 0.6667, 0.1667, 0.4401], ["Ga", 0.8333, 0.5, 0.4401], ["Ga", 0.0, 0.8333, 0.4401], ["Ga", 1.0, 0.3333, 0.4401], ["N", 0.0, 0.5, 0.4262], ["N", 0.1667, 0.8333, 0.4262], ["N", 0.0, 0.0, 0.4262], ["N", 0.1667, 0.3333, 0.4262], ["N", 0.3333, 0.6667, 0.4262], ["N", 0.3333, 0.1667, 0.4262], ["N", 0.5, 0.5, 0.4262], ["N", 0.6667, 0.8333, 0.4262], ["N", 0.5, 0.0, 0.4262], ["N", 0.6667, 0.3333, 0.4262], ["N", 0.8333, 0.6667, 0.4262], ["N", 0.8333, 0.1667, 0.4262], ["Ga", 0.0, 0.5, 0.3837], ["Ga", 0.1667, 0.8333, 0.3837], ["Ga", 0.0, 0.0, 0.3837], ["Ga", 0.1667, 0.3333, 0.3837], ["Ga", 0.3333, 0.6667, 0.3837], ["Ga", 0.3333, 0.1667, 0.3837], ["Ga", 0.5, 0.5, 0.3837], ["Ga", 0.6667, 0.8333, 0.3837], ["Ga", 0.5, 0.0, 0.3837], ["Ga", 0.6667, 0.3333, 0.3837], ["Ga", 0.8333, 0.6667, 0.3837], ["Ga", 0.8333, 0.1667, 0.3837], ["N", 0.1667, 0.6667, 0.3698], ["N", 0.3333, 1.0, 0.3698], ["N", 0.1667, 0.1667, 0.3698], ["N", 0.3333, 0.5, 0.3698], ["N", 0.5, 0.8333, 0.3698], ["N", 0.5, 0.3333, 0.3698], ["N", 0.6667, 0.6667, 0.3698], ["N", 0.8333, 1.0, 0.3698], ["N", 0.6667, 0.1667, 0.3698], ["N", 0.8333, 0.5, 0.3698], ["N", 0.0, 0.8333, 0.3698], ["N", 1.0, 0.3333, 0.3698], ["H", 0.3333, 1.0, 0.3476], ["H", 0.1667, 0.1667, 0.3476], ["H", 0.3333, 0.5, 0.3476], ["H", 0.5, 0.8333, 0.3476], ["H", 0.6667, 0.6667, 0.3476], ["H", 0.6667, 0.1667, 0.3476], ["H", 0.8333, 0.5, 0.3476], ["H", 0.0, 0.8333, 0.3476], ["H", 1.0, 0.3333, 0.3476], ["Ga", 0.9967, 0.4961, 0.9996], ["Ga", 0.1599, 0.8307, 0.0013], ["Ga", 0.9965, 0.0008, 0.001], ["Ga", 0.1667, 0.3279, 0.9999], ["Ga", 0.3311, 0.6703, 0.0009], ["Ga", 0.3339, 0.1652, 0.0005], ["Ga", 0.5008, 0.4978, 0.0039], ["Ga", 0.6617, 0.8257, 0.0014], ["Ga", 0.4961, 0.0004, 0.9991], ["Ga", 0.6658, 0.3354, 0.9975], ["Ga", 0.8322, 0.6649, 0.002], ["Ga", 0.8305, 0.1676, 0.9971], ["N", 0.1602, 0.6638, 0.0144], ["N", 0.3298, 0.9967, 0.0139], ["N", 0.1659, 0.1638, 0.0144], ["N", 0.3305, 0.4999, 0.0138], ["N", 0.4992, 0.8358, 0.0142], ["N", 0.5019, 0.3304, 0.015], ["N", 0.6675, 0.6651, 0.0157], ["N", 0.8273, 0.0, 0.0128], ["N", 0.6652, 0.1683, 0.012], ["N", 0.8311, 0.4972, 0.0138], ["N", 0.9954, 0.8336, 0.0151], ["N", 0.9989, 0.3283, 0.013], ["Ga", 0.1654, 0.666, 0.0565], ["Ga", 0.3334, 0.9998, 0.0563], ["Ga", 0.1669, 0.1665, 0.0566], ["Ga", 0.3322, 0.4999, 0.0565], ["Ga", 0.4999, 0.8342, 0.0564], ["Ga", 0.5011, 0.3323, 0.0568], ["Ga", 0.6673, 0.6669, 0.0575], ["Ga", 0.8325, 0.0008, 0.0558], ["Ga", 0.6669, 0.1673, 0.0553], ["Ga", 0.8327, 0.4988, 0.0562], ["Ga", 0.9996, 0.8336, 0.057], ["Ga", 0.9996, 0.3322, 0.0558], ["N", 0.0, 0.5, 0.0703], ["N", 0.1667, 0.8333, 0.0703], ["N", 0.0, 0.0, 0.0703], ["N", 0.1667, 0.3333, 0.0703], ["N", 0.3333, 0.6667, 0.0703], ["N", 0.3333, 0.1667, 0.0703], ["N", 0.5, 0.5, 0.0703], ["N", 0.6667, 0.8333, 0.0703], ["N", 0.5, 0.0, 0.0703], ["N", 0.6667, 0.3333, 0.0703], ["N", 0.8333, 0.6667, 0.0703], ["N", 0.8333, 0.1667, 0.0703], ["Ga", 0.0, 0.5, 0.1128], ["Ga", 0.1667, 0.8333, 0.1128], ["Ga", 0.0, 0.0, 0.1128], ["Ga", 0.1667, 0.3333, 0.1128], ["Ga", 0.3333, 0.6667, 0.1128], ["Ga", 0.3333, 0.1667, 0.1128], ["Ga", 0.5, 0.5, 0.1128], ["Ga", 0.6667, 0.8333, 0.1128], ["Ga", 0.5, 0.0, 0.1128], ["Ga", 0.6667, 0.3333, 0.1128], ["Ga", 0.8333, 0.6667, 0.1128], ["Ga", 0.8333, 0.1667, 0.1128], ["N", 0.1667, 0.6667, 0.1267], ["N", 0.3333, 1.0, 0.1267], ["N", 0.1667, 0.1667, 0.1267], ["N", 0.3333, 0.5, 0.1267], ["N", 0.5, 0.8333, 0.1267], ["N", 0.5, 0.3333, 0.1267], ["N", 0.6667, 0.6667, 0.1267], ["N", 0.8333, 1.0, 0.1267], ["N", 0.6667, 0.1667, 0.1267], ["N", 0.8333, 0.5, 0.1267], ["N", 0.0, 0.8333, 0.1267], ["N", 1.0, 0.3333, 0.1267], ["Ga", 0.1667, 0.6667, 0.1692], ["Ga", 0.3333, 1.0, 0.1692], ["Ga", 0.1667, 0.1667, 0.1692], ["Ga", 0.3333, 0.5, 0.1692], ["Ga", 0.5, 0.8333, 0.1692], ["Ga", 0.5, 0.3333, 0.1692], ["Ga", 0.6667, 0.6667, 0.1692], ["Ga", 0.8333, 1.0, 0.1692], ["Ga", 0.6667, 0.1667, 0.1692], ["Ga", 0.8333, 0.5, 0.1692], ["Ga", 0.0, 0.8333, 0.1692], ["Ga", 1.0, 0.3333, 0.1692], ["N", 0.0, 0.5, 0.1831], ["N", 0.1667, 0.8333, 0.1831], ["N", 0.0, 0.0, 0.1831], ["N", 0.1667, 0.3333, 0.1831], ["N", 0.3333, 0.6667, 0.1831], ["N", 0.3333, 0.1667, 0.1831], ["N", 0.5, 0.5, 0.1831], ["N", 0.6667, 0.8333, 0.1831], ["N", 0.5, 0.0, 0.1831], ["N", 0.6667, 0.3333, 0.1831], ["N", 0.8333, 0.6667, 0.1831], ["N", 0.8333, 0.1667, 0.1831], ["Ga", 0.0, 0.5, 0.2256], ["Ga", 0.1667, 0.8333, 0.2256], ["Ga", 0.0, 0.0, 0.2256], ["Ga", 0.1667, 0.3333, 0.2256], ["Ga", 0.3333, 0.6667, 0.2256], ["Ga", 0.3333, 0.1667, 0.2256], ["Ga", 0.5, 0.5, 0.2256], ["Ga", 0.6667, 0.8333, 0.2256], ["Ga", 0.5, 0.0, 0.2256], ["Ga", 0.6667, 0.3333, 0.2256], ["Ga", 0.8333, 0.6667, 0.2256], ["Ga", 0.8333, 0.1667, 0.2256], ["N", 0.1667, 0.6667, 0.2395], ["N", 0.3333, 1.0, 0.2395], ["N", 0.1667, 0.1667, 0.2395], ["N", 0.3333, 0.5, 0.2395], ["N", 0.5, 0.8333, 0.2395], ["N", 0.5, 0.3333, 0.2395], ["N", 0.6667, 0.6667, 0.2395], ["N", 0.8333, 1.0, 0.2395], ["N", 0.6667, 0.1667, 0.2395], ["N", 0.8333, 0.5, 0.2395], ["N", 0.0, 0.8333, 0.2395], ["N", 1.0, 0.3333, 0.2395], ["H", 0.3333, 1.0, 0.2616], ["H", 0.1667, 0.1667, 0.2616], ["H", 0.3333, 0.5, 0.2616], ["H", 0.5, 0.8333, 0.2616], ["H", 0.6667, 0.6667, 0.2616], ["H", 0.6667, 0.1667, 0.2616], ["H", 0.8333, 0.5, 0.2616], ["H", 0.0, 0.8333, 0.2616], ["H", 1.0, 0.3333, 0.2616], ["O", 0.8432, 0.2001, 0.6485], ["Sm", 0.8191, 0.4954, 0.6725], ["O", 0.3723, 0.7959, 0.7063], ["Al", 0.6832, 0.0587, 0.6606], ["O", 0.6945, 0.359, 0.9557], ["O", 0.1336, 0.8353, 0.9615], ["Sm", 0.1933, 0.6992, 0.6751], ["Al", 0.8577, 0.3387, 0.9346], ["O", 0.0098, 0.2001, 0.693], ["Al", 0.3238, 0.4922, 0.6697], ["Sm", 0.8505, 0.8621, 0.7558], ["O", 0.8482, 0.6727, 0.961], ["Al", 0.3596, 0.3456, 0.9455], ["Al", 0.0046, 0.2444, 0.7686], ["O", 0.4895, 0.0071, 0.9583], ["O", 0.1542, 0.0959, 0.833], ["O", 0.1036, 0.144, 0.8853], ["Al", 0.7565, 0.5273, 0.9371], ["Sm", 0.7756, 0.7925, 0.886], ["Sm", 0.2611, 0.5829, 0.7348], ["O", 0.3082, 0.2982, 0.6902], ["O", 0.6031, 0.3542, 0.7578], ["O", 0.4017, 0.5168, 0.7584], ["Al", 0.7306, 0.5185, 0.771], ["O", 0.9195, 0.8108, 0.8529], ["Al", 0.6141, 0.4747, 0.8333], ["O", 0.6972, 0.224, 0.9011], ["O", 0.1268, 0.42, 0.7656], ["O", 0.519, 0.0344, 0.6494], ["Sm", 0.1267, 0.9504, 0.8739], ["O", 0.0048, 0.4942, 0.6502], ["Sm", 0.4622, 0.4778, 0.8844], ["O", 0.982, 0.9869, 0.9611], ["Al", 0.7685, 0.3838, 0.8799], ["O", 0.632, 0.4019, 0.8656], ["O", 0.2942, 0.0631, 0.7789], ["O", 0.8577, 0.3455, 0.6983], ["O", 0.459, 0.4659, 0.6489], ["O", 0.2453, 0.8649, 0.6439], ["O", 0.7477, 0.5182, 0.8092], ["O", 0.1657, 0.3426, 0.6488], ["O", 0.8234, 0.8989, 0.7069], ["O", 0.1235, 0.1927, 0.7813], ["O", 0.6339, 0.7863, 0.9621], ["O", 0.8518, 0.486, 0.9115], ["Sm", 0.9969, 0.1399, 0.9246], ["Sm", 0.6536, 0.2339, 0.7203], ["Al", 0.1445, 0.0554, 0.7951], ["O", 0.6957, 0.0555, 0.6991], ["Sm", 0.2851, 0.4133, 0.7994], ["O", 0.4369, 0.6411, 0.8043], ["Sm", 0.9612, 0.712, 0.8168], ["O", 0.6397, 0.3498, 0.6458], ["Al", 0.3584, 0.0222, 0.6674], ["O", 0.2483, 0.6745, 0.9023], ["O", 0.6665, 0.8931, 0.6517], ["O", 0.2895, 0.0005, 0.9057], ["O", 0.3497, 0.584, 0.8649], ["O", 0.6092, 0.1042, 0.8216], ["O", 0.6764, 0.6366, 0.7601], ["O", 0.2126, 0.9246, 0.6928], ["Al", 0.0635, 0.1716, 0.8502], ["Sm", 0.5012, 0.1935, 0.7944], ["O", 0.3178, 0.6902, 0.962], ["O", 0.4534, 0.3626, 0.8163], ["Sm", 0.2956, 0.8442, 0.9328], ["O", 0.4104, 0.3034, 0.9116], ["O", 0.9066, 0.5979, 0.7647], ["O", 0.513, 0.4901, 0.9645], ["O", 0.8646, 0.6948, 0.6511], ["Al", 0.9215, 0.2822, 0.8289], ["O", 0.6171, 0.6242, 0.8486], ["Sm", 0.6789, 0.023, 0.7831], ["O", 0.9962, 0.8911, 0.7915], ["Sm", 0.57, 0.8026, 0.6982], ["O", 0.3613, 0.1974, 0.9617], ["O", 0.3737, 0.5006, 0.9256], ["O", 0.0153, 0.8534, 0.7338], ["Sm", 0.46, 0.414, 0.7257], ["O", 0.7976, 0.9988, 0.9023], ["O", 0.5571, 0.736, 0.9081], ["Al", 0.5491, 0.6327, 0.9394], ["O", 0.9902, 0.6516, 0.7006], ["O", 0.4589, 0.1165, 0.7001], ["O", 0.5489, 0.081, 0.7582], ["O", 0.4926, 0.9285, 0.9004], ["O", 0.9709, 0.8538, 0.9107], ["Sm", 0.4835, 0.1684, 0.9244], ["O", 0.8823, 0.123, 0.8462], ["Al", 0.4873, 0.3318, 0.6648], ["Sm", 0.3268, 0.9489, 0.7343], ["Sm", 0.9883, 0.8563, 0.6851], ["O", 0.8209, 0.1696, 0.9554], ["O", 0.6867, 0.8321, 0.7992], ["O", 0.1873, 0.7298, 0.7486], ["Sm", 0.1317, 0.5504, 0.8637], ["O", 0.5686, 0.8406, 0.8557], ["O", 0.9875, 0.4678, 0.9603], ["O", 0.5871, 0.8225, 0.7479], ["Al", 0.0223, 0.6981, 0.7379], ["O", 0.1089, 0.3489, 0.8355], ["O", 0.0536, 0.0368, 0.6528], ["O", 0.6621, 0.5889, 0.9165], ["O", 0.1664, 0.4853, 0.6928], ["O", 0.1207, 0.7205, 0.8455], ["O", 0.1848, 0.3138, 0.9589], ["Al", 0.9871, 0.8397, 0.9477], ["O", 0.3405, 0.6438, 0.65], ["O", 0.3568, 0.1666, 0.6485], ["O", 0.4398, 0.5761, 0.7013], ["O", 0.8745, 0.0948, 0.7487], ["O", 0.8757, 0.2373, 0.7929], ["O", 0.6079, 0.4053, 0.6967], ["Al", 0.4362, 0.7513, 0.8849], ["Sm", 0.6726, 0.0605, 0.8658], ["Al", 0.1455, 0.2004, 0.6711], ["O", 0.8868, 0.3872, 0.8528], ["Al", 0.8584, 0.0725, 0.71], ["O", 0.9991, 0.3399, 0.9124], ["Sm", 0.6424, 0.9548, 0.9354], ["Al", 0.5488, 0.6837, 0.772], ["Sm", 0.1816, 0.5026, 0.9366], ["Al", 0.5727, 0.7348, 0.8286], ["Al", 0.9945, 0.3499, 0.6753]]}, "structure_after_r2scan": {"lattice_angstrom": [[9.567, 5.524, 0.0], [-9.567, 5.524, 0.0], [0.0, 0.0, 46.051]], "sites_fractional": [["Ga", 0.9983, 0.4964, 0.6085], ["Ga", 0.1774, 0.8373, 0.6061], ["Ga", 0.0068, 0.0039, 0.6105], ["Ga", 0.1682, 0.3357, 0.6073], ["Ga", 0.3357, 0.6658, 0.6107], ["Ga", 0.3365, 0.167, 0.6067], ["Ga", 0.4953, 0.4961, 0.6096], ["Ga", 0.6668, 0.8371, 0.6113], ["Ga", 0.4963, 0.9997, 0.6078], ["Ga", 0.66, 0.3308, 0.6068], ["Ga", 0.8381, 0.6717, 0.6106], ["Ga", 0.8389, 0.172, 0.6071], ["N", 0.1663, 0.6619, 0.5952], ["N", 0.3382, 0.0057, 0.592], ["N", 0.169, 0.1688, 0.595], ["N", 0.3339, 0.5012, 0.5945], ["N", 0.4997, 0.833, 0.5957], ["N", 0.4973, 0.3356, 0.593], ["N", 0.6665, 0.6683, 0.5979], ["N", 0.8375, 0.0005, 0.5962], ["N", 0.6684, 0.1672, 0.5943], ["N", 0.833, 0.5016, 0.5958], ["N", 0.006, 0.8372, 0.596], ["N", 0.0028, 0.3351, 0.5938], ["Ga", 0.1671, 0.6653, 0.553], ["Ga", 0.3346, 0.0012, 0.5512], ["Ga", 0.1668, 0.1667, 0.5528], ["Ga", 0.3338, 0.5005, 0.5528], ["Ga", 0.4997, 0.8328, 0.5534], ["Ga", 0.4993, 0.3339, 0.5519], ["Ga", 0.6663, 0.6668, 0.5542], ["Ga", 0.8338, 0.9994, 0.5535], ["Ga", 0.6665, 0.1666, 0.5525], ["Ga", 0.8336, 0.5007, 0.5533], ["Ga", 0.0005, 0.8341, 0.5533], ["Ga", 0.0005, 0.3338, 0.5521], ["N", 0.0, 0.5, 0.539], ["N", 0.1667, 0.8333, 0.539], ["N", 0.0, 0.0, 0.539], ["N", 0.1667, 0.3333, 0.539], ["N", 0.3333, 0.6667, 0.539], ["N", 0.3333, 0.1667, 0.539], ["N", 0.5, 0.5, 0.539], ["N", 0.6667, 0.8333, 0.539], ["N", 0.5, 0.0, 0.539], ["N", 0.6667, 0.3333, 0.539], ["N", 0.8333, 0.6667, 0.539], ["N", 0.8333, 0.1667, 0.539], ["Ga", 0.0, 0.5, 0.4965], ["Ga", 0.1667, 0.8333, 0.4965], ["Ga", 0.0, 0.0, 0.4965], ["Ga", 0.1667, 0.3333, 0.4965], ["Ga", 0.3333, 0.6667, 0.4965], ["Ga", 0.3333, 0.1667, 0.4965], ["Ga", 0.5, 0.5, 0.4965], ["Ga", 0.6667, 0.8333, 0.4965], ["Ga", 0.5, 0.0, 0.4965], ["Ga", 0.6667, 0.3333, 0.4965], ["Ga", 0.8333, 0.6667, 0.4965], ["Ga", 0.8333, 0.1667, 0.4965], ["N", 0.1667, 0.6667, 0.4826], ["N", 0.3333, 1.0, 0.4826], ["N", 0.1667, 0.1667, 0.4826], ["N", 0.3333, 0.5, 0.4826], ["N", 0.5, 0.8333, 0.4826], ["N", 0.5, 0.3333, 0.4826], ["N", 0.6667, 0.6667, 0.4826], ["N", 0.8333, 1.0, 0.4826], ["N", 0.6667, 0.1667, 0.4826], ["N", 0.8333, 0.5, 0.4826], ["N", 0.0, 0.8333, 0.4826], ["N", 1.0, 0.3333, 0.4826], ["Ga", 0.1667, 0.6667, 0.4401], ["Ga", 0.3333, 1.0, 0.4401], ["Ga", 0.1667, 0.1667, 0.4401], ["Ga", 0.3333, 0.5, 0.4401], ["Ga", 0.5, 0.8333, 0.4401], ["Ga", 0.5, 0.3333, 0.4401], ["Ga", 0.6667, 0.6667, 0.4401], ["Ga", 0.8333, 1.0, 0.4401], ["Ga", 0.6667, 0.1667, 0.4401], ["Ga", 0.8333, 0.5, 0.4401], ["Ga", 0.0, 0.8333, 0.4401], ["Ga", 1.0, 0.3333, 0.4401], ["N", 0.0, 0.5, 0.4262], ["N", 0.1667, 0.8333, 0.4262], ["N", 0.0, 0.0, 0.4262], ["N", 0.1667, 0.3333, 0.4262], ["N", 0.3333, 0.6667, 0.4262], ["N", 0.3333, 0.1667, 0.4262], ["N", 0.5, 0.5, 0.4262], ["N", 0.6667, 0.8333, 0.4262], ["N", 0.5, 0.0, 0.4262], ["N", 0.6667, 0.3333, 0.4262], ["N", 0.8333, 0.6667, 0.4262], ["N", 0.8333, 0.1667, 0.4262], ["Ga", 0.0, 0.5, 0.3837], ["Ga", 0.1667, 0.8333, 0.3837], ["Ga", 0.0, 0.0, 0.3837], ["Ga", 0.1667, 0.3333, 0.3837], ["Ga", 0.3333, 0.6667, 0.3837], ["Ga", 0.3333, 0.1667, 0.3837], ["Ga", 0.5, 0.5, 0.3837], ["Ga", 0.6667, 0.8333, 0.3837], ["Ga", 0.5, 0.0, 0.3837], ["Ga", 0.6667, 0.3333, 0.3837], ["Ga", 0.8333, 0.6667, 0.3837], ["Ga", 0.8333, 0.1667, 0.3837], ["N", 0.1667, 0.6667, 0.3698], ["N", 0.3333, 1.0, 0.3698], ["N", 0.1667, 0.1667, 0.3698], ["N", 0.3333, 0.5, 0.3698], ["N", 0.5, 0.8333, 0.3698], ["N", 0.5, 0.3333, 0.3698], ["N", 0.6667, 0.6667, 0.3698], ["N", 0.8333, 1.0, 0.3698], ["N", 0.6667, 0.1667, 0.3698], ["N", 0.8333, 0.5, 0.3698], ["N", 0.0, 0.8333, 0.3698], ["N", 1.0, 0.3333, 0.3698], ["H", 0.3333, 1.0, 0.3476], ["H", 0.1667, 0.1667, 0.3476], ["H", 0.3333, 0.5, 0.3476], ["H", 0.5, 0.8333, 0.3476], ["H", 0.6667, 0.6667, 0.3476], ["H", 0.6667, 0.1667, 0.3476], ["H", 0.8333, 0.5, 0.3476], ["H", 0.0, 0.8333, 0.3476], ["H", 1.0, 0.3333, 0.3476], ["Ga", 0.9953, 0.4951, 0.0004], ["Ga", 0.1599, 0.8308, 0.0021], ["Ga", 0.9968, 0.0002, 0.001], ["Ga", 0.1669, 0.3266, 0.0012], ["Ga", 0.335, 0.6729, 0.002], ["Ga", 0.3346, 0.1645, 0.0015], ["Ga", 0.5014, 0.4968, 0.0043], ["Ga", 0.6632, 0.8239, 0.0016], ["Ga", 0.4978, 0.0019, 0.9994], ["Ga", 0.6664, 0.3359, 0.9978], ["Ga", 0.8327, 0.6649, 0.0023], ["Ga", 0.8329, 0.1686, 0.9973], ["N", 0.1611, 0.6635, 0.0145], ["N", 0.3307, 0.9958, 0.0143], ["N", 0.1658, 0.162, 0.0149], ["N", 0.3316, 0.5001, 0.0142], ["N", 0.5033, 0.8383, 0.0146], ["N", 0.5027, 0.3299, 0.0156], ["N", 0.6679, 0.6637, 0.0162], ["N", 0.8282, 1.0, 0.0129], ["N", 0.6675, 0.1697, 0.0122], ["N", 0.8313, 0.4976, 0.0142], ["N", 0.9953, 0.8336, 0.0154], ["N", 0.0, 0.3286, 0.0136], ["Ga", 0.1653, 0.6659, 0.0566], ["Ga", 0.3335, 0.9996, 0.0565], ["Ga", 0.1667, 0.166, 0.0569], ["Ga", 0.3324, 0.5, 0.0567], ["Ga", 0.5008, 0.8349, 0.0566], ["Ga", 0.5013, 0.3324, 0.0571], ["Ga", 0.6675, 0.6668, 0.0577], ["Ga", 0.8326, 0.0009, 0.0558], ["Ga", 0.6671, 0.1676, 0.0553], ["Ga", 0.8325, 0.499, 0.0564], ["Ga", 0.9994, 0.8337, 0.0571], ["Ga", 0.9995, 0.3321, 0.0561], ["N", 0.0, 0.5, 0.0703], ["N", 0.1667, 0.8333, 0.0703], ["N", 0.0, 0.0, 0.0703], ["N", 0.1667, 0.3333, 0.0703], ["N", 0.3333, 0.6667, 0.0703], ["N", 0.3333, 0.1667, 0.0703], ["N", 0.5, 0.5, 0.0703], ["N", 0.6667, 0.8333, 0.0703], ["N", 0.5, 0.0, 0.0703], ["N", 0.6667, 0.3333, 0.0703], ["N", 0.8333, 0.6667, 0.0703], ["N", 0.8333, 0.1667, 0.0703], ["Ga", 0.0, 0.5, 0.1128], ["Ga", 0.1667, 0.8333, 0.1128], ["Ga", 0.0, 0.0, 0.1128], ["Ga", 0.1667, 0.3333, 0.1128], ["Ga", 0.3333, 0.6667, 0.1128], ["Ga", 0.3333, 0.1667, 0.1128], ["Ga", 0.5, 0.5, 0.1128], ["Ga", 0.6667, 0.8333, 0.1128], ["Ga", 0.5, 0.0, 0.1128], ["Ga", 0.6667, 0.3333, 0.1128], ["Ga", 0.8333, 0.6667, 0.1128], ["Ga", 0.8333, 0.1667, 0.1128], ["N", 0.1667, 0.6667, 0.1267], ["N", 0.3333, 1.0, 0.1267], ["N", 0.1667, 0.1667, 0.1267], ["N", 0.3333, 0.5, 0.1267], ["N", 0.5, 0.8333, 0.1267], ["N", 0.5, 0.3333, 0.1267], ["N", 0.6667, 0.6667, 0.1267], ["N", 0.8333, 1.0, 0.1267], ["N", 0.6667, 0.1667, 0.1267], ["N", 0.8333, 0.5, 0.1267], ["N", 0.0, 0.8333, 0.1267], ["N", 1.0, 0.3333, 0.1267], ["Ga", 0.1667, 0.6667, 0.1692], ["Ga", 0.3333, 1.0, 0.1692], ["Ga", 0.1667, 0.1667, 0.1692], ["Ga", 0.3333, 0.5, 0.1692], ["Ga", 0.5, 0.8333, 0.1692], ["Ga", 0.5, 0.3333, 0.1692], ["Ga", 0.6667, 0.6667, 0.1692], ["Ga", 0.8333, 1.0, 0.1692], ["Ga", 0.6667, 0.1667, 0.1692], ["Ga", 0.8333, 0.5, 0.1692], ["Ga", 0.0, 0.8333, 0.1692], ["Ga", 1.0, 0.3333, 0.1692], ["N", 0.0, 0.5, 0.1831], ["N", 0.1667, 0.8333, 0.1831], ["N", 0.0, 0.0, 0.1831], ["N", 0.1667, 0.3333, 0.1831], ["N", 0.3333, 0.6667, 0.1831], ["N", 0.3333, 0.1667, 0.1831], ["N", 0.5, 0.5, 0.1831], ["N", 0.6667, 0.8333, 0.1831], ["N", 0.5, 0.0, 0.1831], ["N", 0.6667, 0.3333, 0.1831], ["N", 0.8333, 0.6667, 0.1831], ["N", 0.8333, 0.1667, 0.1831], ["Ga", 0.0, 0.5, 0.2256], ["Ga", 0.1667, 0.8333, 0.2256], ["Ga", 0.0, 0.0, 0.2256], ["Ga", 0.1667, 0.3333, 0.2256], ["Ga", 0.3333, 0.6667, 0.2256], ["Ga", 0.3333, 0.1667, 0.2256], ["Ga", 0.5, 0.5, 0.2256], ["Ga", 0.6667, 0.8333, 0.2256], ["Ga", 0.5, 0.0, 0.2256], ["Ga", 0.6667, 0.3333, 0.2256], ["Ga", 0.8333, 0.6667, 0.2256], ["Ga", 0.8333, 0.1667, 0.2256], ["N", 0.1667, 0.6667, 0.2395], ["N", 0.3333, 1.0, 0.2395], ["N", 0.1667, 0.1667, 0.2395], ["N", 0.3333, 0.5, 0.2395], ["N", 0.5, 0.8333, 0.2395], ["N", 0.5, 0.3333, 0.2395], ["N", 0.6667, 0.6667, 0.2395], ["N", 0.8333, 1.0, 0.2395], ["N", 0.6667, 0.1667, 0.2395], ["N", 0.8333, 0.5, 0.2395], ["N", 0.0, 0.8333, 0.2395], ["N", 1.0, 0.3333, 0.2395], ["H", 0.3333, 1.0, 0.2616], ["H", 0.1667, 0.1667, 0.2616], ["H", 0.3333, 0.5, 0.2616], ["H", 0.5, 0.8333, 0.2616], ["H", 0.6667, 0.6667, 0.2616], ["H", 0.6667, 0.1667, 0.2616], ["H", 0.8333, 0.5, 0.2616], ["H", 0.0, 0.8333, 0.2616], ["H", 1.0, 0.3333, 0.2616], ["O", 0.8403, 0.1862, 0.6473], ["Sm", 0.8003, 0.4815, 0.6735], ["O", 0.3548, 0.7806, 0.705], ["Al", 0.6809, 0.0418, 0.6587], ["O", 0.6952, 0.3601, 0.9563], ["O", 0.1311, 0.8357, 0.9627], ["Sm", 0.1757, 0.6825, 0.6731], ["Al", 0.8598, 0.334, 0.9346], ["O", 0.9942, 0.1785, 0.6924], ["Al", 0.3103, 0.4744, 0.6697], ["Sm", 0.8657, 0.8467, 0.7608], ["O", 0.8492, 0.6725, 0.9614], ["Al", 0.354, 0.3415, 0.947], ["Al", 0.9599, 0.2258, 0.7672], ["O", 0.493, 0.0147, 0.959], ["O", 0.1575, 0.1464, 0.8232], ["O", 0.0961, 0.1301, 0.8799], ["Al", 0.7627, 0.5268, 0.9379], ["Sm", 0.7767, 0.7889, 0.8856], ["Sm", 0.2535, 0.5631, 0.7356], ["O", 0.2902, 0.2708, 0.6879], ["O", 0.6077, 0.3445, 0.7581], ["O", 0.3934, 0.4952, 0.7602], ["Al", 0.7213, 0.5087, 0.7721], ["O", 0.9203, 0.811, 0.8502], ["Al", 0.6198, 0.4653, 0.8362], ["O", 0.7112, 0.2264, 0.9042], ["O", 0.1174, 0.3779, 0.766], ["O", 0.5245, 0.0314, 0.6478], ["Sm", 0.134, 0.9421, 0.8711], ["O", 0.991, 0.4782, 0.6489], ["Sm", 0.4505, 0.462, 0.8836], ["O", 0.9796, 0.9835, 0.961], ["Al", 0.7705, 0.3804, 0.8822], ["O", 0.6273, 0.3877, 0.8691], ["O", 0.2937, 0.1681, 0.7705], ["O", 0.8498, 0.3294, 0.6964], ["O", 0.4443, 0.4497, 0.6484], ["O", 0.2682, 0.8553, 0.6403], ["O", 0.7387, 0.4906, 0.8098], ["O", 0.1503, 0.3285, 0.6482], ["O", 0.8185, 0.8955, 0.7141], ["O", 0.9933, 0.0855, 0.773], ["O", 0.6395, 0.7777, 0.9626], ["O", 0.86, 0.4899, 0.912], ["Sm", 0.0093, 0.1398, 0.9229], ["Sm", 0.6492, 0.2101, 0.7214], ["Al", 0.1312, 0.0693, 0.7888], ["O", 0.6786, 0.0317, 0.6964], ["Sm", 0.2801, 0.3932, 0.8022], ["O", 0.4339, 0.625, 0.8061], ["Sm", 0.9683, 0.6949, 0.8175], ["O", 0.624, 0.3407, 0.6448], ["Al", 0.3591, 0.0102, 0.6649], ["O", 0.2567, 0.6724, 0.9039], ["O", 0.6672, 0.8775, 0.6506], ["O", 0.2999, 0.0045, 0.9036], ["O", 0.3447, 0.5753, 0.8652], ["O", 0.5782, 0.0838, 0.822], ["O", 0.6659, 0.6245, 0.7621], ["O", 0.201, 0.9093, 0.687], ["Al", 0.0491, 0.1706, 0.8472], ["Sm", 0.4889, 0.1966, 0.7953], ["O", 0.3351, 0.702, 0.9633], ["O", 0.4516, 0.3573, 0.8234], ["Sm", 0.2958, 0.8479, 0.9331], ["O", 0.3734, 0.2818, 0.9123], ["O", 0.8972, 0.614, 0.7658], ["O", 0.5115, 0.4833, 0.9652], ["O", 0.8654, 0.6894, 0.6502], ["Al", 0.9063, 0.281, 0.8282], ["O", 0.6267, 0.6191, 0.849], ["Sm", 0.6497, 0.002, 0.7831], ["O", 0.0568, 0.8906, 0.7933], ["Sm", 0.553, 0.7781, 0.698], ["O", 0.3588, 0.1947, 0.9629], ["O", 0.3748, 0.4974, 0.9269], ["O", 0.0462, 0.8629, 0.7348], ["Sm", 0.42, 0.3562, 0.7292], ["O", 0.8017, 0.9993, 0.9017], ["O", 0.5572, 0.7296, 0.9088], ["Al", 0.551, 0.6254, 0.9396], ["O", 0.9741, 0.6425, 0.7025], ["O", 0.4484, 0.0998, 0.6984], ["O", 0.5053, 0.057, 0.7599], ["O", 0.4933, 0.9219, 0.9004], ["O", 0.9816, 0.8509, 0.9105], ["Sm", 0.4893, 0.1781, 0.9247], ["O", 0.8692, 0.1179, 0.8434], ["Al", 0.4698, 0.3147, 0.6651], ["Sm", 0.3026, 0.93, 0.7316], ["Sm", 0.9759, 0.8521, 0.6856], ["O", 0.8295, 0.1729, 0.9558], ["O", 0.6824, 0.8191, 0.7989], ["O", 0.1733, 0.7051, 0.7504], ["Sm", 0.1208, 0.5346, 0.8676], ["O", 0.568, 0.8278, 0.856], ["O", 0.9806, 0.4651, 0.9612], ["O", 0.5372, 0.791, 0.7493], ["Al", 0.0186, 0.6906, 0.7387], ["O", 0.091, 0.3489, 0.8352], ["O", 0.0433, 0.0255, 0.6507], ["O", 0.6604, 0.577, 0.9172], ["O", 0.1524, 0.4659, 0.6917], ["O", 0.1269, 0.7233, 0.8497], ["O", 0.1832, 0.3104, 0.9606], ["Al", 0.9864, 0.8379, 0.9478], ["O", 0.3372, 0.6305, 0.6501], ["O", 0.3518, 0.1514, 0.6466], ["O", 0.4177, 0.5446, 0.7024], ["O", 0.8147, 0.1311, 0.7438], ["O", 0.8503, 0.2417, 0.7931], ["O", 0.5854, 0.3845, 0.6973], ["Al", 0.4354, 0.7429, 0.8855], ["Sm", 0.6597, 0.0544, 0.8656], ["Al", 0.1282, 0.1842, 0.6698], ["O", 0.8747, 0.3843, 0.8529], ["Al", 0.8407, 0.0651, 0.711], ["O", 0.0062, 0.3467, 0.9112], ["Sm", 0.6456, 0.952, 0.9366], ["Al", 0.535, 0.6649, 0.7726], ["Sm", 0.1854, 0.506, 0.9399], ["Al", 0.5742, 0.7232, 0.8288], ["Al", 0.984, 0.3334, 0.6733]]}, "definitions": "The barrier for holes is the channel's valence edge less the insulator's, and that for electrons is the insulator's conduction edge less the channel's. By our own rule, the glass's valence edge passes over one filled level for every 20 anions, which in oxides usually puts it 0.2 to 0.7 eV under the highest, and with nitrogen can put it further. Its conduction edge passes over up to as many empty levels that are spread over fewer than ten atoms.", "run_times": ["r²SCAN and HSE06 on the channel's crystal in our DFT code (4 atoms): 11 s on 16 vCPUs (Intel Xeon).", "melt, quench and vibrations of the glass with PET-MAD, 6 runs (105 atoms): 2,243 to 2,611 s each on 4 vCPUs (AMD EPYC).", "r²SCAN relaxation of the glass in our DFT code, 6 runs (105 atoms): 200 to 678 s each on 16 vCPUs (AMD EPYC, Intel Xeon).", "levels of the glass in our DFT code, once with HSE06 and twice with dielectric-dependent PBE0, 6 runs (105 atoms): 163 to 250 s each on 16 vCPUs (AMD EPYC).", "melt and quench of the insulator on the channel with PET-MAD, 10 runs (292 atoms): 1,273 to 4,472 s each on 16 vCPUs (AMD EPYC).", "r²SCAN relaxation of the stack in our DFT code, 10 runs (382 atoms): 460 to 1,142 s each on 16 vCPUs (AMD EPYC, Intel Xeon)."]}